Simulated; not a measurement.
{"formula": "Ge3Ir2S3", "space_group": "R-3", "property": "point defect", "of": {"defect": "Cl on S's site", "site": ["S", "18f", 0.0251, 0.1881, 0.8348]}, "method": {"name": "DD-RSH-CAM supercell at one k-point, with the atoms held where r²SCAN left them after a search in PBEsol, and corrected for its size", "program": "VASP 6.6.1, with our DFT code for the band gap and the permittivities, our DFT code for the step to the valence-band top, and pydefect 0.10.1 for the correction", "known_error": "Seventeen donors' levels were 0.19 eV from measured ones on average, but the six deeper than 0.1 eV were 0.4 off and the worst 1.7. Any check of this hybrid's levels against measurement, here or in the notes, used r²SCAN's step from the supercell's highest filled level to the valence-band top. None was repeated with the hybrid's own step, which is used here. That step is calculated in our DFT code, and is taken to be the same in VASP."}, "notes": ["Only the nearest neighbours are listed, so longer bonds may be left out.", "The remaining notes are on the crystal's structure and ground state.", "The gap in r²SCAN is typically 20 to 30% too narrow, by our tests."], "caution": "Some of these results are doubtful; see the notes after them.", "structure": {"cell": {"a": 11.768, "c": 14.482}, "sites": [["Ge", "18f", 0.0168, 0.1781, 0.3399], ["Ge", "18f", 0.0588, 0.6, 0.6027], ["Ir", "6c", 0, 0, 0.2482], ["Ir", "18f", 0.0004, 0.4987, 0.7528], ["S", "18f", 0.0251, 0.1881, 0.8348], ["S", "18f", 0.0508, 0.596, 0.0958]], "relaxed_in": "r²SCAN", "starting_structure": "a calculated one from the Open Quantum Materials Database"}, "values": {"host_band_gap_eV": 1.43, "stable_charges": [1, 0, -1], "transition_levels": [{"charges": "+1/0", "above_valence_band_eV": 0.97, "below_conduction_band_eV": 0.46}, {"charges": "0/-1", "above_valence_band_eV": 1.07, "below_conduction_band_eV": 0.36}]}, "ground_state": {"method": "r²SCAN", "program": "our DFT code", "energy_above_hull_meV_per_atom": 0, "magnetic_order": "none"}, "notes_on_the_results": {"notes": ["Charges from +1 to −1 were calculated, in a supercell of 64 atoms whose images lie 11.8 Å apart. There, at one mean-value k-point, away from Γ, VASP relaxed 13 defect structures with PBEsol, and then, with r²SCAN, the best at each charge that the defect held. A relaxation stops, often at its first step in the second functional, once it is predicted to gain under 4 meV more in the first or 8 meV in the second, and that gain is counted. One that runs out of steps may have up to 50 meV left. The size correction (after Kumagai and Oba) uses a static permittivity of 16.6 to 17.0 by axis. Of two sites it is on the one that is lowest at a charge of +1, by 0.03 eV in PBEsol. Its other charges were started only there, and on another site its levels may differ.", "VASP then ran DD-RSH-CAM on three of the defect's structures and on the perfect cell, with the atoms held. Those are the states that were stable in r²SCAN or might become so, and the hybrid hasn't tested any other charge. The valence-band top is the perfect cell's highest level, moved by DD-RSH-CAM's own step from its k-point to the true top, and the gap of 1.4 eV is DD-RSH-CAM's by our DFT code. These values leave out spin–orbit coupling, which hardly changes the ground state's gap. The step from the perfect cell's highest filled level to the valence-band top is 0.74 eV, by two DD-RSH-CAM runs in our DFT code on r²SCAN's structures: the perfect supercell at its one k-point, and the crystal's own cell on a k-mesh. Having only one k-point shifts that level, usually downwards through the exact exchange, and counting the step from it cancels that error. DD-RSH-CAM's share of exact exchange falls from 100% at short range to 8% at long range, which is the inverse of the crystal's electronic permittivity, and is half way between at 0.4 Å. Where a band edge is made of d levels whose shell isn't full, DD-RSH-CAM's gap can be far too wide: by 1 to 3 eV in the monoxides from MnO to NiO (Liu et al., 2020, J. Phys.: Condens. Matter 32, 015502). In our tests it is 0.7 eV too wide in TiO₂, whose shell is empty, and in LiCoO₂, whose cobalt has no moment, it is 6.5 eV where HSE06 gives 4.2.", "As the Fermi level rises through the gap, the defect's charge goes from +1 to 0, then −1. (+1/0) lies 0.97 eV above the valence-band top and 0.46 eV below the conduction-band bottom. (0/−1) lies 1.07 eV above the valence-band top and 0.36 eV below the conduction-band bottom.", "At a charge of +1, it has 2 Ir at 2.46 to 2.49 Å and 2 Ge at 2.48 to 2.87 Å, where S had 2 Ge at 2.37 to 2.57 Å and 2 Ir at 2.40 to 2.43 Å. At a charge of 0, with one unpaired electron, it has 1 Ge at 2.45 Å and 2 Ir at 2.45 to 2.48 Å, where S had 2 Ge at 2.37 to 2.57 Å and 2 Ir at 2.40 to 2.43 Å (of which 1 Ge is now 3.20 Å away). At a charge of −1, it has 1 Ge at 2.44 Å and 2 Ir at 2.45 to 2.48 Å, where S had 2 Ge at 2.37 to 2.57 Å and 2 Ir at 2.40 to 2.43 Å (of which 1 Ge is now 3.67 Å away), and one Ge atom has moved 1.0 Å away from the defect's site.", "At a charge of 0 a carrier has a wide orbital, which in so small a cell gains up to 0.15 eV too much by exchange with itself, so it may be bound that much less.", "The charge 0 is stable by only 0.05 eV, which is within this method's error, so it may not be stable at all."]}, "run_times": {"this_property": ["Our DFT code, r²SCAN DFPT permittivity and Born charges with their ground state (32 atoms, 54 k-points, further k-points of its own for the field's response): 8 s on one H100 GPU.", "Our DFT code, RPA@r²SCAN dielectric matrix at one q-point with its ground state (32 atoms, 1 k-point, 2,415 empty bands, 100 eV screening cutoff): 81 s on 16 vCPUs (Intel Xeon).", "Our DFT code, DD-RSH-CAM single point (32 atoms, 32 k-points): 4.4 min on 32 vCPUs (Intel Xeon).", "Our DFT code, DD-RSH-CAM's screened stand-in single point with band energies (32 atoms, 32 k-points, bands at 1 k-point): 4.8 min on 32 vCPUs (Intel Xeon).", "Our DFT code, HSE06 single point with band energies (32 atoms, 32 k-points, bands at 1 k-point): 3.4 min on 32 vCPUs (AMD EPYC).", "Our DFT code, r²SCAN single point with band energies (32 atoms, 32 k-points, bands at 4 k-points): 11 s on 16 vCPUs (AMD EPYC).", "Our DFT code, r²SCAN DFPT Γ-point phonons, permittivity and Born charges with their ground state (32 atoms, 54 k-points, further k-points of its own for the field's response): 12 s on one H100 GPU.", "pydefect, finite-size charge corrections, 14 runs: 2 to 3 s each on 4 vCPUs (AMD EPYC), summing to 35 s.", "Our DFT code, DD-RSH-CAM single point of the perfect supercell for the step to the valence-band top (64 atoms, 1 k-point): 50 s on 16 vCPUs (Intel Xeon).", "Our DFT code, DD-RSH-CAM single point with band edges for the step to the valence-band top (32 atoms, 27 k-points): 75 s on 16 vCPUs (Intel Xeon).", "Its runs, timed or not, include those on the perfect crystal, and the semilocal search for the defect's structures."]}}